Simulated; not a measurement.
{"formula": "Sc2RuCu", "space_group": "P4/mmm", "property": "orbital make-up of the electronic states", "method": {"name": "r²SCAN, with Löwdin's projections of the states", "program": "our DFT code", "known_error": "In our tests on 61 crystals, our DFT code and VASP agreed within 0.05 eV on a centre and 1 point on a share nine times in ten, but another choice of orbitals often changes a share by 10 to 60% of itself, and typically moves a centre by 0.1 eV, or by 0.3 for an early metal's d and 0.7 for a metal's p."}, "notes": ["Our DFT code projects the states on free atoms' orbitals, made orthogonal by Löwdin's method, and our own script averages over energy, so counts and shares are approximate.", "A shell's centre is the mean energy of the middle 80% of its filled states, over all its element's atoms, and its marks are the means around their 10% and 90% points. Its count includes its share of the bonds, so a formally empty shell has one too.", "Energies are from the Fermi level, and states are counted down to −12 eV, or −17 for Sc 3d. A shell may have gaps between its marks, so its centre is a mean and needn't be a level. Weight in a distant band can pull a mark far out, and the centre too.", "Densities of states are of both spins, and are converged to about 5%, except beside narrow peaks and in dips. Those at the Fermi level are averaged over about 0.1 eV, so beside a steep edge they take in its tail.", "The rest of the states lies in shells that aren't named, such as most elements' outer s, or in no orbital, as between the atoms. Most metals' empty p shells aren't projected on, so their neighbours' counts and shares take in part of that weight.", "The d shell of Sc is wide enough to take in part of the neighbours' states, so its weight in the filled states and at the Fermi level can be too high."], "caution": "The crystal's structure or ground state is in some doubt; see the notes after the results.", "structure": {"cell": {"a": 3.227, "c": 6.42}, "sites": [["Sc", "2g", 0, 0, 0.2395], ["Ru", "1c", 0.5, 0.5, 0], ["Cu", "1d", 0.5, 0.5, 0.5]], "relaxed_in": "r²SCAN", "starting_structure": "a calculated one from the Open Quantum Materials Database"}, "values": {"filled_shells": {"Sc 3d": {"electrons_per_atom": 1.9, "centre_eV": -2.06, "lower_mark_eV": -3.8, "upper_mark_eV": -0.4}, "Ru 4d": {"electrons_per_atom": 7.6, "centre_eV": -2.12, "lower_mark_eV": -3.4, "upper_mark_eV": -1.1}, "Cu 3d": {"electrons_per_atom": 9.7, "centre_eV": -3.34, "lower_mark_eV": -3.8, "upper_mark_eV": -2.6}}, "states_at_the_fermi_level_per_eV_per_atom": 0.6, "mean_states_per_eV_per_atom_in_ranges_from_the_fermi_level": {"−1.5 to 0 eV": 0.7, "−0.3 to 0 eV": 0.6, "0 to 0.3 eV": 0.6, "0 to 1.5 eV": 0.61}, "shares_at_the_fermi_level_percent": {"Sc 3d": 47, "Ru 4d": 14, "Cu 3d": 4, "the rest": 34}, "states_at_the_fermi_level_per_eV_per_atom_of_its_element": {"Sc 3d": 0.57, "Ru 4d": 0.34, "Cu 3d": 0.11}}, "ground_state": {"method": "r²SCAN", "program": "our DFT code", "energy_above_hull_meV_per_atom": 0, "magnetic_order": "none"}, "notes_on_the_results": {"notes": ["Within 1.5 eV of the Fermi level the density of states, per eV and atom and averaged over about 0.1 eV, is highest (1.34) at the lower end of that range. Within 1.5 eV of the Fermi level it is lowest (0.31) at −0.50 eV.", "The remaining notes are on the crystal's structure and ground state.", "Learned potentials relaxed some other structures of this formula and put them higher, and DFT didn't calculate them, so one may still be lower."]}, "run_times": {"this_property": ["Our DFT code, r²SCAN single point with density of states (4 atoms, 726 k-points, 4,000-point k-mesh for the density of states): 19 s on 4 vCPUs (AMD EPYC)."]}}